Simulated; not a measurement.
{"formula": "RhPdAl2", "space_group": "P4/mmm", "property": "relaxed structure and formation energy", "method": {"name": "r²SCAN", "program": "dft", "known_error": "On alloys and other crystals with few anions or none in our tests, it missed measured formation enthalpies by 0.05 eV per atom and volumes by 1.5% on average. Its competing phases and elements may have used any of our builds. Put on one zero, their energies agreed within 0.13 meV per atom in nine of ten, but about one magnetic run in fifty ended in another state."}, "notes": ["A learned potential took the relaxation's first steps, and DFT finished it. No distortion of lower symmetry was looked for, except any that an order of spins or orbitals brings, so the crystal may be unstable against one.", "The hull is built from a list of measured and predicted phases of these elements, in the same method. Most of those were relaxed by a learned potential and then loosely by DFT, which in a few left the potential's cell as it was.", "In our tests the cohesive energies of 22 transition metals missed by 0.4 eV per atom on average, and a compound carries its elements' errors in proportion.", "The states at the Fermi level are averaged over about 0.1 eV.", "The formation energy is relative to fcc Rh, fcc Pd (ferromagnetic in r²SCAN, unlike the real metal; the moments lower that metal by about 10 meV per Pd atom) and fcc Al.", "Our list of phases has no other structure of this formula, so none was compared."], "values": {"formation_energy_eV_per_atom": -0.992, "energy_above_hull_meV_per_atom": 55, "cohesive_energy_eV_per_atom": 5.17, "band_gap_eV": 0.0, "states_at_fermi_level_per_eV_per_atom": 0.41, "unenhanced_sommerfeld_coefficient_mJ_per_K2_per_mol_of_atoms": 0.97, "density_g_per_cm3": 7.97, "volume_Å3_per_atom": 13.72, "magnetic_order": "none", "dimensions_of_bonding": 3, "is_polar": false, "nearest_neighbours_Å": {"Pd–Al": 2.61, "Rh–Al": 2.61}, "neighbours": {"Rh": "8 Al at 2.61 Å, 2 Rh at 2.95 Å and 4 Pd at 3.05 Å", "Pd": "8 Al at 2.61 Å, 2 Pd at 2.95 Å and 4 Rh at 3.05 Å", "Al": "4 Rh at 2.61 Å, 4 Pd at 2.61 Å and 6 Al (2 at 2.95 and 4 at 3.05 Å)"}, "lowest_mixture_of_other_formulas": [{"formula": "PdAl", "space_group": "P2_13", "share_of_atoms": 0.5, "formation_energy_eV_per_atom": -0.926, "structure_is_from": "the Materials Project"}, {"formula": "RhAl", "space_group": "Pm-3m", "share_of_atoms": 0.5, "formation_energy_eV_per_atom": -1.167, "structure_is_from": "the Materials Project"}], "energy_above_that_mixture_meV_per_atom": 55}, "structure": {"cell": {"a": 4.316, "c": 2.947}, "sites": [["Rh", "1a", 0, 0, 0], ["Pd", "1c", 0.5, 0.5, 0], ["Al", "2e", 0, 0.5, 0.5]], "relaxed_in": "r²SCAN", "before_relaxation": {"source": "a calculated one from the Alexandria database", "space_group": "P4/mmm", "cell": {"a": 4.356, "c": 2.962}, "sites": [["Rh", "1a", 0, 0, 0], ["Pd", "1c", 0.5, 0.5, 0], ["Al", "2e", 0, 0.5, 0.5]]}}, "notes_on_the_results": {"notes": ["No lower state came from starting with parallel or opposed spins."]}, "run_times": {"relaxation_and_ground_state": ["The learned potential PET-MAD, first guess at the structure, which DFT may not use (4 atoms): 12 s on 4 vCPUs (AMD EPYC).", "r²SCAN single point, 10 runs: from 5 s (4 atoms, 576 k-points, light settings) to 14 s (8 atoms, 288 k-points, spin-polarised, light settings) on 4 vCPUs (Intel Xeon), summing to 92 s.", "r²SCAN relaxation (4 atoms, 648 k-points, 7 steps): 12 s on 4 vCPUs (Intel Xeon).", "r²SCAN relaxation (4 atoms, 3,630 k-points, 5 steps): 13 s on 16 vCPUs (Intel Xeon).", "r²SCAN single point with band energies (4 atoms, 784 k-points, bands at 354 k-points): 12 s on 4 vCPUs (Intel Xeon).", "Together these used 12 vCPU-minutes."]}}